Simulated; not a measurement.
{"step": "C2H2* → 2 CH*", "covered_by": "C*, 4 in the cell, or 4.0 a nm²", "face": "Rh(111)", "about": "Part of a network of reactions for the thermal atomic layer deposition of Rh on itself. The slab was cut from the crystal at rev-vdW-DF2's lattice (a = 3.811 Å), and is 6.6 Å thick, with its lowest 50% of atoms held. In rev-vdW-DF2's tests of this slab with Cl, CO and an adatom, a finer k-mesh than the energies' moved an energy of adsorption by up to 0.01 eV (0.6%), a wider cell (where the site was the same) by 0.04 eV (2.1%), and more held layers by 0.06 eV (3.0%), where the percentages are of those energies' mean size. The clean slab has no moment in rev-vdW-DF2, but r²SCAN+rVV10 has a magnetic state that is 3 meV an atom lower, which isn't used.", "method": "Plane-wave PAW DFT in our DFT code. rev-vdW-DF2 made the structures and vibrations, from starts that learned potentials proposed, and r²SCAN+rVV10, optB88-vdW and RPBE are single points on those structures. optB88-vdW is close kin to rev-vdW-DF2, so their agreement shows little. RPBE has no dispersion, so it binds large fragments too weakly, to the slab and to each other. A star marks what is adsorbed. Energies are electronic, with no zero-point energy unless they say so. PET-MAD ran with D3 dispersion. The slab is Rh64, with its lowest 32 atoms held, in a cell of 1.01 nm² by 22.5 Å, with a dipole correction. Its k-mesh is 2×2 shifted for structures and 3×3 shifted for energies, which are extrapolated from a Gaussian smearing of 0.2 eV. Each energy had a search for lower electronic states. rev-vdW-DF2's also tested for a magnet, and the other methods have spin only where it found one. In a bond or a structure the slab's atoms are marked (s) and the layer's (l), and z is from the slab's highest atom under the layer alone. Atoms count as bonded within 1.22 times the sum of their covalent radii plus 0.1 Å, and hollows of different stacking aren't told apart. Wavenumbers are with the slab held still, so by the reduced mass the stretch of a bond to one of its atoms is too low, by up to about half where that atom is much the lighter. The layer is held still too, so the stretch of a heavy atom's bond to one of its light atoms can be several times too low. The layer's copies are spectators, and whatever the equation names is added to them. Every structure has that same count, which stay whole on the slab but are arranged anew, and its energy is taken against the layer alone, as its own search arranged it, which needn't be the lowest way. What is added can squeeze the spectators into the rest of a small cell, which can cost more than on a wide face at this coverage. Only a metal atom that is added, bare or in a complex, may bond to spectators, and not if one of its ligands is their like. Any other bond to one counts as another species, and so as another step. Whether such a layer would form, or last at a process's temperature, isn't tested here. Each reactant and product is at its lowest found, in a cell of its own with the whole layer.", "the_layer_alone_in_rev-vdW-DF2": {"copies_by_their_bonds": {"C to 3 Rh": 4}}, "search": "The learned potential PET-MAD began 18 scans and 40 guesses with the bonds half made, tried tops in 112 further arrangements of the spectators, and refined the lowest. DFT tried 3 of its lowest paths, and a lower one may exist. Moves between sites, of the spectators too, are taken to be faster than the step.", "known_errors": ["Against 15 barriers of small molecules on Ru, Rh, Ir and NiAl, derived from measurements (three are those of functionals that match molecular beams, one of them RPBE), the mean absolute error was 0.41 eV (46% of the mean size) in rev-vdW-DF2, 0.50 (55%) in r²SCAN+rVV10, 0.35 (39%) in optB88-vdW and 0.16 (18%) in RPBE. On average rev-vdW-DF2 put the 7 from the gas 0.56 eV (77%) too low, the 5 splittings on the surface 0.29 eV (31%) too low and the 3 recombinations 0.28 eV (22%) too high. In rev-vdW-DF2, 29 differences between them of over 0.2 eV (0.87 on average) were 58% off, and 86% had the right sign. So rev-vdW-DF2 missed our pass mark (0.2 eV and 25%, with differences under 50% off and 85% right in sign). RPBE met it. Trends between faces are barely tested. No measured case had a halogen, a precursor or a large ligand, or was on Mo or a silicide.", "That check is of clean faces. Among spectators only two values were checked, water's binding among O on Ru and CO's barrier to burning among O on Rh (with 0.44 of a layer, against the measured 0.5), and the mean absolute error was 0.18 eV (20% of the mean size) in rev-vdW-DF2, 0.33 (37%) in r²SCAN+rVV10, 0.18 (21%) in optB88-vdW and 0.27 (30%) in RPBE. These are too few for a pass.", "A lower arrangement may exist. A fragment that is no step's reactant has seldom had such a start.", "Of 161 random states and tops on covered faces, a search twice as long from another seed found one lower by over 0.1 eV for 29 (18%), by 1.12 eV at most, and only a higher one for 25. It found one for 1 of the 2 that had none.", "In 14 random cases with no spin in the narrower cells, VASP's r²SCAN+rVV10 gave the saddles' heights over their two ends within 0.008 eV of this program's on average (1.0% of their mean size), and 0.04 eV at worst."], "outcome": "On the lowest proposed path DFT found no saddle, and its start relaxed straight to the products. The top is no stationary point: DFT relaxed it with its reacting coordinates held where PET-MAD's path was highest, and with springs on any other bond within the adsorbate that was about to part.", "top_above_the_reactants_eV": {"covered": {"rev-vdW-DF2": 0.74, "r²SCAN+rVV10": 0.74, "optB88-vdW": 0.76, "RPBE": 0.69, "range": "0.07 eV, 10% of their mean size (0.02 eV without RPBE)"}, "clean": {"rev-vdW-DF2": 0.68, "r²SCAN+rVV10": 0.65, "optB88-vdW": 0.73, "RPBE": 0.72}}, "top_above_the_free_molecule_eV": {"covered": {"rev-vdW-DF2": -1.8, "r²SCAN+rVV10": -2.06, "optB88-vdW": -1.64, "RPBE": -1.05, "range": "1.01 eV, 62% of their mean size (0.42 eV without RPBE)", "signs": "agree"}, "clean": {"rev-vdW-DF2": -2.18, "r²SCAN+rVV10": -2.5, "optB88-vdW": -1.98, "RPBE": -1.37}}, "top_above_the_products_eV": {"covered": {"rev-vdW-DF2": 0.92, "r²SCAN+rVV10": 0.98, "optB88-vdW": 0.92, "RPBE": 0.95, "range": "0.06 eV, 6% of their mean size (0.06 eV without RPBE)"}, "clean": {"rev-vdW-DF2": 1.14, "r²SCAN+rVV10": 1.21, "optB88-vdW": 1.13, "RPBE": 1.13}}, "reaction_energy_eV": {"covered": {"rev-vdW-DF2": -0.19, "r²SCAN+rVV10": -0.24, "optB88-vdW": -0.16, "RPBE": -0.26, "range": "0.10 eV, 47% of their mean size (0.08 eV without RPBE)", "signs": "agree"}, "clean": {"rev-vdW-DF2": -0.46, "r²SCAN+rVV10": -0.57, "optB88-vdW": -0.4, "RPBE": -0.4}}, "rates": {"about": "By transition-state theory, at kT/h over the highest in free energy of the top and the two sides, with no tunnelling, diffusion or count of equivalent paths. Where two fragments meet, a constant is per site, and is to be multiplied by both coverages. The adsorbate's atoms vibrate harmonically on a rigid slab, with imaginary modes and those under 50 cm⁻¹ raised to that, which understates the entropy of what is loosely bound. They leave out the layer's own vibrations and the entropy of its arrangements.", "°C": [200, 300, 400], "forward": {"rev-vdW-DF2_zero_point_change_to_the_top_eV": -0.06, "rev-vdW-DF2_prefactor_over_the_top_at_300_°C_per_s": "4.2e+12", "log10_rate_constant_per_s": {"rev-vdW-DF2": [5.4, 6.7, 7.6], "r²SCAN+rVV10": [5.4, 6.7, 7.6], "optB88-vdW": [5.2, 6.5, 7.4], "RPBE": [5.9, 7.1, 8.0], "range": [0.7, 0.6, 0.6], "range_without_RPBE": [0.2, 0.2, 0.2]}}, "backward": {"rev-vdW-DF2_zero_point_change_to_the_top_eV": -0.01, "rev-vdW-DF2_prefactor_over_the_top_at_300_°C_per_s": "6.7e+12", "log10_rate_constant_per_s": {"rev-vdW-DF2": [3.1, 4.8, 6.0], "r²SCAN+rVV10": [2.5, 4.3, 5.6], "optB88-vdW": [3.1, 4.8, 6.1], "RPBE": [2.8, 4.6, 5.8], "range": [0.6, 0.5, 0.5], "range_without_RPBE": [0.6, 0.5, 0.5]}}, "from_the_gas": {"about": "Of an ideal gas that is trapped at every collision, and then either leaves or takes this step, on 15 sites a nm². It assumes a free way to where the path begins, which may be a ready hole in the layer, so the real chance may be orders of magnitude lower.", "collisions_per_site_and_s_at_10_Pa": [16000.0, 14000.0, 13000.0], "log10_chance_per_collision_if_the_way_in_is_free": {"rev-vdW-DF2": [0.0, 0.0, 0.0], "r²SCAN+rVV10": [0.0, 0.0, 0.0], "optB88-vdW": [0.0, 0.0, 0.0], "RPBE": [0.0, 0.0, 0.0], "range": [0.0, 0.0, 0.0], "range_without_RPBE": [0.0, 0.0, 0.0]}}}, "in_rev-vdW-DF2": {"apart": {"C2H2*": "C to 2 Rh (×2)", "CH*": "C to 3 Rh"}, "along_the_path": {"top": {"eV_against_the_top_on_the_structures_mesh": 0.0, "parting_C1–C3_Å": 2.33, "bonded": "C to 3 Rh (×2)"}, "after": {"eV_against_the_top_on_the_structures_mesh": -0.04, "parting_C1–C3_Å": 2.23, "bonded": "C to 3 Rh (×2)"}}, "at_the_top": {"bonds_to_the_slab_Å": {"C1–Rh(s)": [1.88, 1.96, 2.39], "C3–Rh(s)": [1.91, 2.01, 2.04]}, "own_bonds_Å": {"C1–H2": 1.1, "C3–H4": 1.1}, "bader_charge_e": -0.42, "bader_charges_e": {"C1": -0.32, "H2": 0.11, "C3": -0.32, "H4": 0.1}, "work_function_eV": {"the_layer_alone": 5.79, "with_it": 5.37}, "wavenumbers_cm-1": "223i 348 453 538 621 626 689 715 807 844 3009 3019", "to_the_nearest_spectators_Å": ["C1–C(l) 3.37", "C3–C(l) 3.87", "C1–C(l) 4.01"], "structure_Å": "C1 0.00 0.00 1.32; H2 0.06 0.04 2.42; C3 0.40 -2.29 1.35; H4 0.34 -2.38 2.44; Rh(s) 1.78 -1.25 0.31; Rh(s) 0.50 1.18 -0.05; Rh(s) -0.88 -1.28 0.13; Rh(s) 0.55 -3.60 -0.03; C(l) 3.34 -0.40 1.07; C(l) -2.18 -5.14 0.99; C(l) -3.53 1.88 0.99"}}, "notes": ["On the clean face, the C–C distance is already 2.11 Å in the minimum before the saddle, which is past what counts as a bond."], "doubts": ["The barrier to getting through the layer from the gas has no estimate here, and may be what limits this step."], "run_times": ["a search for a fragment's layers with the learned potential PET-MAD (78 atoms): 1,250 s on 16 vCPUs (AMD EPYC).", "anneals by molecular dynamics, and relaxations with a learned potential, and not DFT (68 atoms): 136 s on one shared H100.", "relaxations with a learned potential, and not DFT (68 atoms): 1 s on one shared H100.", "rev-vdW-DF2 relaxation of a slab in our DFT code, 5 runs (68 atoms): 26 to 57 s each on 16 vCPUs (AMD EPYC).", "rev-vdW-DF2 single point on a slab in our DFT code, with a search for lower electronic states, 3 runs (68 to 72 atoms): 28 to 271 s each on 16 vCPUs (AMD EPYC).", "a search for a fragment's poses with the learned potential PET-MAD (68 atoms): 91 s on 16 vCPUs (AMD EPYC).", "a search for a step's saddles with the learned potential PET-MAD, 3 runs (68 to 72 atoms): 241 to 668 s each on 16 vCPUs (AMD EPYC).", "a search for a fragment's poses among spectators with the learned potential PET-MAD (72 atoms): 133 s on 16 vCPUs (AMD EPYC).", "rev-vdW-DF2 search for a saddle and its ends in our DFT code, with the learned potential PET-MAD choosing the steps (72 atoms): 963 s on 16 vCPUs (AMD EPYC).", "r²SCAN+rVV10 single point on a slab in our DFT code, with a search for lower electronic states, 2 runs (68 to 72 atoms): 116 to 149 s each on 16 vCPUs (AMD EPYC).", "optB88-vdW single point on a slab in our DFT code, with a search for lower electronic states, 2 runs (68 to 72 atoms): 49 s each on 16 vCPUs (AMD EPYC).", "RPBE single point on a slab in our DFT code, with a search for lower electronic states, 2 runs (68 to 72 atoms): 29 to 33 s each on 16 vCPUs (AMD EPYC).", "rev-vdW-DF2 force constants of an adsorbate by finite differences in our DFT code (72 atoms): 344 s on 16 vCPUs (AMD EPYC)."]}